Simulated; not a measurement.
{"property": "XPS core-level shifts at a defect", "host": "bixbyite In₂O₃", "formula": "In2O3", "space_group": "Ia-3", "defect": "Ir on a site of In", "symbol": "Ir_In(0)", "charge": 0, "series": ["Core-level shifts of the host's atoms around a guest on a site of In in bixbyite In₂O₃"], "method": "Every value is calculated by DFT, and not measured, in the plane-wave PAW program VASP 6.6.1. The cell has 160 sites, on a lattice from r²SCAN in our DFT code, with one mean-value k-point, a cutoff of 410 eV and the PAW files In_d, Ir and O. The start is the lowest state of this charge in an earlier search of many sites, shapes and spins, in r²SCAN and HSE06. Its relaxation is in the meta-GGA r²SCAN, as a closed shell. That state's bonds, charges and core levels are used to choose at most three atoms, within 5.5 Å of the defect. On that structure, r²SCAN, the screened hybrid HSE06 and the GGA PBEsol give each one's binding energy as the difference of two total energies (ΔSCF), without and with a whole core hole. Its electron leaves the cell, the valence electrons relax, and the atoms and the other core electrons are held. The hole has no spin, and there is no spin–orbit coupling. Such an energy holds a constant of the PAW file, so only its shift is given, from a reference in the same supercell. Our own code aligns each cell with the perfect one by its far atoms' core levels, and takes out the potential of a charged defect's images, as Kumagai and Oba's point charges (Phys. Rev. B 89, 195205) in the crystal's calculated static permittivity. Bader charges are from critic2, with the smooth valence density summed in the whole density's basins, so they can differ from all-electron ones. The warm-ups start from neutral atoms' density, which in a charged cell draws a harmless warning from VASP's mixer (BRMIX).", "definitions": "A positive shift is to a higher binding energy. It's that between two peaks of one sample, with one Fermi level, in the limit of few defects. A defect that moves the Fermi level also moves all the peaks together, which isn't counted. A charged defect's own potential is counted, with no screening by free carriers or by a nearby defect of the other sign. The initial-state part is from the Kohn–Sham core level in the ground state, and the screening part is the rest, which is negative where the electrons screen the hole better than at the reference. The final state is the one that an SCF with a closed shell reached, and there are no satellites, widths or intensities. Few atoms lie beside a dilute defect, so a shift doesn't show that its peak could be seen. A small v is a vacancy.", "lab_check": "This method missed its lab check, whose mark was a mean miss of 25%. On 36 shifts of a host's atom with one or two known bonds changed, r²SCAN's mean miss was 0.63 eV, or 56% of the measured shifts' mean size (59% in HSE06 and 52% in PBEsol). Of the 34 that were measured at 0.3 eV or more, it gave 33 the right sign and 1 almost no shift, but it gave the smaller shift of Si–H in silicon the wrong sign. All are lines of O, C, Si, Ge or As, so no metal's line was checked, and none was measured at a lone defect in a bulk crystal. They are of the same bond at a surface, at an interface or in a film, where its strain, screening and charge differ. Our shift was too large in 13 of the 14 where our defect was charged (mostly O–H), and too small in 15 of the 22 where it was neutral. On 6 shifts between two forms of a guest, mostly in heavily doped or implanted samples, r²SCAN's mean miss was 2.55 eV (89%), with every sign right. Most of that miss is from two shifts in SiO₂ between forms of opposite charge, which it made about 2.5 times too large.", "known_error": "In our tests in r²SCAN, a cell about twice as large moved 35 shifts at 16 charged defects by a mean 0.02 eV (1.5% of their mean size) and at most 0.08, and 12 shifts at 6 neutral ones by a mean 0.04 eV (6%) and at most 0.15, at a deep defect in silicon. A cutoff of 600 eV with harder PAW files for the light elements moved 20 shifts by a mean 0.01 eV (0.7%). Like atoms' core levels in the perfect cells differ by up to 0.04 eV, and mostly by under 0.01, so a shift of under 0.1 eV means little. Searching 47 defects again, with three times the random moves, found a state that was over 0.1 eV lower at 5 of their 154 stable charges (3%), all in oxides.", "notes": ["Ir's own line isn't given, as this defect is the reference for Ir's other forms in this crystal."], "lines": [{"line": "O 1s", "atom": "O2", "which": "the O whose bonds the defect changes most, or one of several such, which is on or near a site of its own, 2.1 Å from the nearest part of the defect", "neighbours_in_r²SCAN": "1 Ir at 2.09 Å and 3 In at 2.16 to 2.22 Å", "Bader_charge_in_r²SCAN_e": -1.18, "against": "the line of O in the perfect crystal", "shift_eV": {"r²SCAN": 0.12, "HSE06": 0.11, "PBEsol": 0.23}, "agreement_between_methods": "The three methods agree on the sign. They span 0.12 eV, or 78% of their mean size.", "parts_in_r²SCAN_eV": {"initial_state": 0.25, "screening": -0.13}, "alignment_and_images_included_in_r²SCAN_eV": -0.05, "reference_sites_in_r²SCAN": [{"neighbours": "4 In at 2.13 to 2.23 Å", "Bader_charge_e": -1.29}]}, {"line": "In 3d", "atom": "In11", "which": "of the In at and around the defect, the one with the largest initial-state shift, which is on or near a site of its own, 3.3 Å from the nearest part of the defect", "neighbours_in_r²SCAN": "6 O at 2.14 to 2.22 Å", "Bader_charge_in_r²SCAN_e": 1.91, "against": "the line of In on the same kind of site in the perfect crystal", "shift_eV": {"r²SCAN": -0.14, "HSE06": -0.11, "PBEsol": -0.15}, "shift_from_the_mean_line_of_all_its_sites_eV": {"r²SCAN": -0.13, "HSE06": -0.1, "PBEsol": -0.14}, "agreement_between_methods": "The three methods agree on the sign. They span 0.04 eV, or 30% of their mean size.", "parts_in_r²SCAN_eV": {"initial_state": -0.05, "screening": -0.09}, "alignment_and_images_included_in_r²SCAN_eV": -0.05, "reference_sites_in_r²SCAN": [{"share": 0.25, "neighbours": "6 O at 2.18 Å", "Bader_charge_e": 1.94, "shift_from_the_mean_eV": -0.04}, {"is_this_atom's": true, "share": 0.75, "neighbours": "6 O at 2.13 to 2.23 Å", "Bader_charge_e": 1.93, "shift_from_the_mean_eV": 0.01}]}], "structure_in_r²SCAN": {"shape": "One Ir lies on a 6-fold site of In, with 6 O at 2.09 Å. The site of In that holds Ir is of kind 1 of 2, which has 6 O at 2.18 Å in the perfect crystal.", "largest_force_eV_per_Å": 0.03, "nearest_and_most_shifted_atoms": {"columns": "atom, x, y and z (Å from the defect's middle), Bader charge (e), and initial-state shift (eV; In 3d and O 1s) from its own site in the perfect crystal, or for one of the defect's own atoms from its reference", "rows": ["Ir1 0.000 0.000 0.000 +1.36 –", "O2 0.928 -1.343 -1.301 -1.18 +0.25", "O3 -0.928 1.344 1.301 -1.18 +0.25", "O4 1.344 1.301 -0.928 -1.18 +0.25", "O5 -1.302 0.928 -1.343 -1.18 +0.24", "O6 -1.344 -1.301 0.928 -1.18 +0.25", "O7 1.302 -0.928 1.344 -1.18 +0.24", "In8 -0.018 2.525 -2.182 +1.92 -0.05", "In9 0.018 -2.525 2.182 +1.92 -0.05", "In10 2.182 0.018 -2.525 +1.91 -0.05", "In11 -2.182 -0.018 2.525 +1.91 -0.05", "In12 2.525 -2.182 -0.018 +1.92 -0.05", "In13 -2.525 2.183 0.018 +1.92 -0.05", "In14 2.515 2.860 0.006 +1.93 +0.05", "In15 -2.860 -0.005 -2.515 +1.93 +0.04", "In16 0.005 2.515 2.860 +1.93 +0.05"]}, "primitive_cell_Å": ["5.0785 5.0785 5.0785", "5.0785 -5.0785 -5.0785", "-5.0785 5.0785 -5.0785"], "supercell_matrix": [[-1, 1, 0], [-1, -1, -2], [-1, -2, -1]], "nearest_image_Å": 14.4}, "run_times": ["r²SCAN relaxation in VASP, with core levels and a triplet's single point (160 atoms): 1,495 s on 16 vCPUs (AMD EPYC).", "r²SCAN relaxation of the perfect cell in VASP, with core levels and Bader charges (160 atoms): 545 s on 16 vCPUs (AMD EPYC).", "r²SCAN single point in VASP, and its Bader charges in critic2, 2 runs (160 atoms): 558 to 965 s each on 16 vCPUs (AMD EPYC, Intel Xeon).", "r²SCAN single points without a core hole and with each, in VASP, from a semilocal warm-up, 3 runs (160 atoms): 1,473 to 2,514 s each on 16 vCPUs (AMD EPYC).", "HSE06 single point without a core hole, in VASP, from a semilocal warm-up, 2 runs (160 atoms): 1,614 to 1,913 s each on 16 vCPUs (AMD EPYC, Intel Xeon).", "HSE06 single point with a core hole, in VASP, from a semilocal warm-up, 5 runs (160 atoms): 1,408 to 3,661 s each on 16 vCPUs (AMD EPYC, Intel Xeon).", "PBEsol single points without a core hole and with each, in VASP, from a semilocal warm-up, 3 runs (160 atoms): 446 to 1,126 s each on 16 vCPUs (AMD EPYC, Intel Xeon).", "PBEsol single point without a core hole, in VASP, from a semilocal warm-up (160 atoms): 215 s on 16 vCPUs (AMD EPYC)."]}